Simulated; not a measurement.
{"formula": "Ni2GaO2(BO3)", "space_group": "Pbam", "property": "lattice thermal conductivity", "of": {"temperature_K": 600}, "method": {"name": "the phonons' Boltzmann equation with three-phonon, four-phonon and isotope scattering but none by spins, and wave-like tunnelling between branches, on forces from r²SCAN+U", "program": "The DFT code, phono3py 4.13 and FourPhonon 1.3, with our own scripts for the force constants", "known_error": "Our test against measurement left out runs that failed such a check."}, "notes": ["The forces are those of the antiferromagnetic state that was calculated, at 0 K. Heat that the spins carry is left out, and so is their scattering of phonons. That scattering would lower the lattice's part, above all where the spins are disordered. In our test at 300 K, MnF₂, MnO and MnTe, and NiO and Fe₂O₃ with a U, came out at 0.7 to 1.4 times their measured conductivities, but Cr₂O₃ at 3.4 times.", "An element's sites are numbered in the order in which the structure lists them.", "Wavevectors q are in the reciprocal axes of the conventional cell.", "The remaining notes are on the crystal's structure and ground state.", "In our tests on oxides of divalent Mn or Ni, the gap in r²SCAN with a U was mostly too narrow, by up to 1.8 eV.", "r²SCAN+U can choose the wrong magnetic order, or give one to a crystal that really has none."], "caution": "Some of these results are doubtful; see the notes after them.", "structure": {"cell": {"a": 9.255, "b": 12.168, "c": 2.964}, "sites": [["Ni", "2a", 0, 0, 0], ["Ni", "2d", 0, 0.5, 0.5], ["Ni", "4g", 0.0012, 0.2816, 0], ["Ga", "4h", 0.2385, 0.8841, 0.5], ["B", "4h", 0.2288, 0.1389, 0.5], ["O", "4g", 0.11, 0.8567, 0], ["O", "4g", 0.1205, 0.4215, 0], ["O", "4h", 0.1231, 0.6403, 0.5], ["O", "4h", 0.1523, 0.0411, 0.5], ["O", "4h", 0.1543, 0.2376, 0.5]], "relaxed_in": "r²SCAN+U (U = 2.4 eV on Ni)", "starting_structure": "a measured one from the Crystallography Open Database"}, "values": {"conductivity_W_per_m_K": null}, "ground_state": {"method": "r²SCAN+U", "program": "dft", "energy_above_hull_meV_per_atom": 0, "magnetic_order": "antiferromagnetic"}, "notes_on_the_results": {"notes": ["The conductivity isn't settled, since the mesh of phonons is too coarse for it.", "The solution itself came to 6.16 W/(m K), as a mean over directions. That and the figures below may be far off, and count as no values. The force constants were fitted to the forces in 40 randomly displaced supercells, with Born charges found by perturbation theory with PBEsol+U, on the crystal as relaxed in that, with a U of 6.2 eV on Ni.", "By direction, the solution came to 5.47 W/(m K) along a, 5.42 along b and 7.59 along c.", "The heat capacity is 3.95 MJ/(m³ K). In displacements as large as classical thermal motion's, the cubic forces are 19% of the harmonic ones. The strongest bonds set that figure, which says little of a loosely held atom. Over all the modes, most of which carry little heat, the phonons' widths are on average 3.5% of their frequencies. Four-phonon collisions make 9% of the scattering of those that carry the heat.", "Half of the heat is carried by phonons below 87 cm⁻¹, and nine tenths below 225, in a spectrum that reaches 1355 and whose widest gap runs from 958 to 1206. Half is carried by free paths of over 21 nm, in modes that hold 0.70% of the heat capacity. Half is carried by phonons that are faster than 4.0 km/s, and half by those that live longer than 5.6 ps. These medians follow whichever modes still carry the heat, so more scattering can raise them.", "By frequency, in steps of 50 cm⁻¹ from zero, the shares of the heat are 10, 52, 18, 7, 6, 2 and 1%, with 4% above 350. By branch, counted from the lowest at each wavevector, the first 6 carry 21, 17, 13, 12, 4 and 9%, and the other 102 together 26%.", "These are the 8 modes with the largest shares of the heat on this mesh of 117 wavevectors, each with its number of equivalent wavevectors, its frequency, speed and lifetime, and their joint share: branch 6 at q = (1/3, 0, 0), ×2, 96 cm⁻¹, 7.6 km/s, 10 ps, 5.9%; branch 1 at q = (1/3, 1/3, 1/13), ×8, 69 cm⁻¹, 4.0 km/s, 12 ps, 4.5%; branch 4 at q = (0, 1/3, 0), ×2, 73 cm⁻¹, 7.8 km/s, 11 ps, 4.5%; branch 3 at q = (0, 0, 1/13), ×2, 63 cm⁻¹, 7.1 km/s, 14 ps, 4.2%; branch 4 at q = (0, 1/3, 1/13), ×4, 87 cm⁻¹, 6.2 km/s, 8.0 ps, 3.6%; branch 1 at q = (1/3, 0, 1/13), ×4, 62 cm⁻¹, 4.3 km/s, 11 ps, 2.9%; branch 1 at q = (0, 1/3, 0), ×2, 28 cm⁻¹, 3.0 km/s, 43 ps, 2.7%; branch 1 at q = (0, 0, 1/13), ×2, 27 cm⁻¹, 3.3 km/s, 40 ps, 2.5%. The modes nearest Γ also stand for the longer waves that the mesh misses, so their shares, and those of the lowest frequencies, depend on the mesh.", "It would be 9% higher without four-phonon scattering, 2% higher with one isotope of each element, and the same by relaxation times, which treat every collision as resisting the flow. Tunnelling between modes gives 14% of it, or 0.85 W/(m K), which is left out of the shares of the heat above. Our own correction for the longest sound waves, which phono3py's mesh samples poorly, gives 16% of the conductivity. In grains of 100 nm, whose walls scatter every phonon, it is 4.79 W/(m K), or 78% as much. That includes 0.85 W/(m K) of tunnelling, which was calculated again with the walls' scattering added to the modes' widths. Of the heat in those grains, tunnelling aside, half is carried below 98 cm⁻¹ and nine tenths below 250, and the lowest three branches carry 45%. With tunnelling, the conductivity within such a grain is 4.20 W/(m K) along a, 4.06 along b and 6.11 along c. Tunnelling isn't calculated again for the mean values without four-phonon scattering and with one isotope of each element, but is held at 0.85 W/(m K).", "By the fitted force constants, the lowest optical mode at Γ is 72 cm⁻¹, moving the atoms mostly along c, with 47% of its kinetic energy on Ni (18% on Ni2 and 16% on Ni3), 27% on O and 25% on Ga; and the lowest mode of the waves that double the cell, at q = (0, 1/2, 0), is 41 cm⁻¹, moving the atoms mostly along c, with 43% of its kinetic energy on Ni (21% on Ni3 and 11% on Ni2), 28% on O and 26% on Ga. A mode can be low because its atoms are heavy, so these shares needn't show which atom is held most loosely.", "A separate calculation of its harmonic spectrum, by frozen waves, found no imaginary mode at its own wavevectors."]}, "run_times": {"this_property": ["Drawing of randomly displaced supercells: 2 s on 4 vCPUs (AMD EPYC).", "r²SCAN+U single point, 44 runs (spin-polarised): from 19 s (144 atoms, 2 k-points) to 2.4 min (180 atoms, 2×2×2 k-mesh) on 16 vCPUs, summing to 31 min.", "PBEsol+U single point (36 atoms, 28 k-points, spin-polarised): 29 s on 4 vCPUs (AMD EPYC).", "PBEsol+U single point (36 atoms, 108 k-points, spin-polarised): 23 s on 16 vCPUs (AMD EPYC).", "PBEsol+U relaxation (36 atoms, 28 k-points, spin-polarised, 5 steps): 15 s on 16 vCPUs (AMD EPYC).", "PBEsol+U single point with band energies, 2 runs (36 atoms, 108 k-points, spin-polarised): 31 s (bands at 41 k-points) and 50 s (bands at 86 k-points) on 16 vCPUs (AMD EPYC).", "PBEsol+U DFPT permittivity and Born charges with their ground state (36 atoms, 28 k-points, further k-points of its own for the field's response, spin-polarised): 93 s on 16 vCPUs (AMD EPYC).", "phono3py and FourPhonon, phonon Boltzmann transport with three-phonon scattering and randomly sampled four-phonon processes, after a fit of force constants to given forces (36 atoms, 117 three-phonon q-points): 6.9 min on 16 vCPUs (AMD EPYC).", "Together these used 11 vCPU-hours."]}}